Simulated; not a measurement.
{"formula": "CsNaZn3O4", "space_group": "Cm", "property": "refractive index and optical absorption", "method": {"name": "r²SCAN by independent particles, moved to HSE06's gap, without excitons, local fields, phonons or spin–orbit coupling", "program": "dft", "known_error": "In our tests on 54 crystals with direct gaps over 1.2 eV, it missed the refractive index measured below the gap by 3% on average, while Abbe numbers were about a quarter too high, and absorption near the edge was often only half the measured."}, "notes": ["The onsets share the error of HSE06's gap. In our tests on 31 oxides and halides of Zn, Cd, Ga, In, Ge, Sn or Sb, HSE06's gap was nearly always narrower than the measured one, by 0.55 eV on average.", "The remaining notes are on the crystal's structure and ground state.", "The gap of an oxide of Zn, Cd, In or tetravalent Sn in r²SCAN is often half the real one."], "values": {"refractive_index_at_long_wavelengths": 1.89, "electronic_permittivity": 3.59, "refractive_index_at_589_nm": 1.95, "refractive_index_at_589_nm_by_polarisation": {"at 56° from a": 1.92, "at 13° from c": 1.96, "along b": 1.97}, "birefringence_at_long_wavelengths": 0.034, "birefringence_at_589_nm": 0.043, "abbe_number": 19, "onset_of_direct_absorption_at_1_per_μm_eV": 3.17, "onset_above_band_gap_eV": 0.03, "onset_of_direct_absorption_at_10_per_μm_eV": 4.16, "direct_absorption_at_589_nm_per_μm": 0, "efficiency_of_an_ideal_solar_cell_0.5_μm_thick_by_direct_absorption_percent": 3.0}, "structure": {"cell": {"a": 11.921, "b": 3.505, "c": 8.35, "beta": 133}, "sites": [["Cs", "2a", 0, 0, 0], ["Na", "2a", 0.3869, 0, 0.5591], ["Zn", "2a", 0.1965, 0, 0.8356], ["Zn", "2a", 0.6383, 0, 0.4526], ["Zn", "2a", 0.8228, 0, 0.2083], ["O", "2a", 0.2053, 0, 0.6139], ["O", "2a", 0.4071, 0, 0.2081], ["O", "2a", 0.6434, 0, 0.872], ["O", "2a", 0.7517, 0, 0.3561]], "relaxed_in": "r²SCAN", "starting_structure": "a calculated one, made by putting other elements into a structure from the Materials Project or the Crystallography Open Database and relaxing it with the learned potential PET-OMat"}, "ground_state": {"method": "r²SCAN", "program": "dft", "energy_above_hull_meV_per_atom": 20, "magnetic_order": "none"}, "notes_on_the_results": {"notes": ["Every transition is moved up by 1.11 eV, which makes the least direct gap 3.13 eV, as in HSE06. That is also its band gap.", "The transition across r²SCAN's least direct gap, at Γ, is allowed: its Kane energy 2|p|²/m is 1.21 eV, as a mean over polarisations. Another strong transition lies only 0.03 eV higher, and isn't counted.", "Some polarisation reaches 1 per μm at 3.14 eV, and at 3.43 eV all of them do, a spread of 0.29 eV. The first polarisation lies along b and the last at 59° from a, 90° apart.", "Up to 10 eV, the mean ε₂, smoothed by 0.1 eV, has peaks of 2.7 at 7.6 eV and 2.7 at 8.3 eV.", "Sunlight (AM1.5G) offers 1.2 mA/cm² above the band gap of 3.13 eV, of which a film 500 nm thick on a mirror, with no reflection at its front, absorbs 1.1. With only the radiative loss of a perfect absorber with that gap, a film's efficiency would be 3.0%."]}, "run_times": {"this_property": ["HSE06 single point with band energies (9 atoms, 81 k-points, bands at 5 k-points): 13 s on 16 vCPUs (Intel Xeon 6975P-C).", "r²SCAN single point with independent-particle optics (9 atoms, 144 k-points, 67 bands, k·p interpolation between the k-points): 45 s on 4 vCPUs (Intel Xeon).", "r²SCAN single point with independent-particle optics (9 atoms, 144 k-points, 1 k-point for the optics, 14 empty bands): 26 s on 4 vCPUs (Intel Xeon).", "Together these used 8.2 vCPU-minutes."]}}